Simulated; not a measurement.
{"formula": "Ni8RhS8", "space_group": "Fm-3m", "property": "magnetic moments under pressure", "method": {"name": "r²SCAN, from cells of slightly less and more volume with the shape and atoms relaxed, at 0 K", "program": "dft", "known_error": "In our tests of r²SCAN on three strongly magnetic metals, the net moment's fall with pressure was within 12% of the measured one in two of them, but three times too small in YFe₂, and in 29 crystals whose d ln m/d ln V was 1 or more, another meta-GGA found no magnetic order in half, and typically differed by a factor of two in the rest."}, "caution": "The crystal's structure or ground state is in some doubt; see the notes after the results.", "values": {"log_moment_slope_with_log_volume": 1.27, "hydrostatic_bulk_modulus_GPa": 125}, "structure": {"cell": {"a": 9.997}, "sites": [["Ni", "32f", 0.373, 0.373, 0.373], ["Rh", "4a", 0, 0, 0], ["S", "8c", 0.25, 0.25, 0.25], ["S", "24e", 0.2426, 0, 0]], "relaxed_in": "r²SCAN", "starting_structure": "a guess, made by putting other elements into another crystal's structure, and relaxing or resizing it with learned potentials"}, "ground_state": {"method": "r²SCAN", "program": "dft", "energy_above_hull_meV_per_atom": 0, "magnetic_order": "ferromagnetic", "kind_of_order_is_decided_in_this_method": false}, "notes_on_the_results": {"notes": ["With 2% less and more volume (steps of 0.02 in ln V), and the shape and atoms relaxed, in the same magnetic order, the pressure changes by +2.63 and −2.36 GPa, which is a bulk modulus of 125 GPa.", "The integral of the spin density's size, which is 0.22 μB per atom, changes by −2.41% when squeezed and by +2.65% when stretched, so d ln m/d ln V is 1.27. The net moment changes by −0.092 and +0.101 μB per formula unit.", "The remaining notes are on the crystal's structure and ground state.", "The magnetic order is undecided, since the lowest states are too close to rank with confidence. DFT often gives a metal weak moments that the real one lacks, so this one's may not be real."]}, "run_times": {"this_property": ["r²SCAN relaxation in a fixed cell, 3 runs (17 atoms, 7×7×7 k-mesh, spin-polarised): from 18 s (3 steps) to 30 s (4 steps) on 16 vCPUs (AMD EPYC), summing to 74 s."]}}